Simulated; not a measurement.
{"formula": "Au2GaBi", "space_group": "Pmmn", "property": "orbital make-up of the electronic states", "method": {"name": "r²SCAN, with Löwdin's projections of the states", "program": "our DFT code", "known_error": "In our tests on 61 crystals, our DFT code and VASP agreed within 0.05 eV on a centre and 1 point on a share nine times in ten, but another choice of orbitals often changes a share by 10 to 60% of itself, and typically moves a centre by 0.1 eV, or by 0.3 for an early metal's d and 0.7 for a metal's p."}, "notes": ["Our DFT code projects the states on free atoms' orbitals, made orthogonal by Löwdin's method, and our own script averages over energy, so counts and shares are approximate.", "A shell's centre is the mean energy of the middle 80% of its filled states, over all its element's atoms, and its marks are the means around their 10% and 90% points. Its count includes its share of the bonds, so a formally empty shell has one too.", "Energies are from the Fermi level, and states are counted down to −12 eV, or −17 for Ga 4s, Ga 4p, Bi 6s and Bi 6p. A shell may have gaps between its marks, so its centre is a mean and needn't be a level. Weight in a distant band can pull a mark far out, and the centre too.", "Densities of states are of both spins, and are converged to about 5%, except beside narrow peaks and in dips. Those at the Fermi level are averaged over about 0.1 eV, so beside a steep edge they take in its tail.", "The rest of the states lies in shells that aren't named, such as most elements' outer s, or in no orbital, as between the atoms. Most metals' empty p shells aren't projected on, so their neighbours' counts and shares take in part of that weight.", "These states are calculated without spin–orbit coupling, which would split Au 5d and Bi 6p."], "values": {"filled_shells": {"Au 5d": {"electrons_per_atom": 9.6, "centre_eV": -5.02, "lower_mark_eV": -6.5, "upper_mark_eV": -3.6}, "Ga 4s": {"electrons_per_atom": 1.5, "centre_eV": -6.33, "lower_mark_eV": -8.9, "upper_mark_eV": -1.3}, "Ga 4p": {"electrons_per_atom": 2.1, "centre_eV": -3.79, "lower_mark_eV": -7.4, "upper_mark_eV": -0.6}, "Bi 6s": {"electrons_per_atom": 1.9, "centre_eV": -10.99, "lower_mark_eV": -12.5, "upper_mark_eV": -4.5}, "Bi 6p": {"electrons_per_atom": 3.2, "centre_eV": -3.15, "lower_mark_eV": -6.5, "upper_mark_eV": -0.6}}, "states_at_the_fermi_level_per_eV_per_atom": 0.36, "mean_states_per_eV_per_atom_in_ranges_from_the_fermi_level": {"−1.5 to 0 eV": 0.39, "−0.3 to 0 eV": 0.35, "0 to 0.3 eV": 0.38, "0 to 1.5 eV": 0.39}, "shares_at_the_fermi_level_percent": {"Bi 6p": 38, "Ga 4p": 27, "Au 5d": 14, "Ga 4s": 7, "Bi 6s": 2, "the rest": 12}, "states_at_the_fermi_level_per_eV_per_atom_of_its_element": {"Au 5d": 0.099, "Ga 4s": 0.11, "Ga 4p": 0.39, "Bi 6s": 0.029, "Bi 6p": 0.54}}, "structure": {"origin_choice": 2, "cell": {"a": 4.158, "b": 5.557, "c": 7.697}, "sites": [["Au", "4e", 0.25, 0.503, 0.2095], ["Ga", "2a", 0.25, 0.25, 0.9184], ["Bi", "2b", 0.25, 0.75, 0.5773]], "relaxed_in": "r²SCAN", "starting_structure": "a calculated one from the Alexandria database"}, "ground_state": {"method": "r²SCAN", "program": "our DFT code", "energy_above_hull_meV_per_atom": 26, "magnetic_order": "none"}, "notes_on_the_results": {"notes": ["Within 1.5 eV of the Fermi level the density of states, per eV and atom and averaged over about 0.1 eV, is highest (0.42) at −1.05 eV. Within 1.5 eV of the Fermi level it is lowest (0.35) at +0.90 eV."]}, "run_times": {"this_property": ["Our DFT code, r²SCAN single point with density of states (8 atoms, 315 k-points, 1,728-point k-mesh for the density of states): 23 s on 16 vCPUs (AMD EPYC)."]}}